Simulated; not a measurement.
{"formula": "Cr2Rh6Ir", "space_group": "C2/m", "property": "magnetocrystalline anisotropy and orbital moments", "method": {"name": "r²SCAN with spin–orbit coupling, in the projected form, by second variation, summed by tetrahedra", "program": "dft", "known_error": "On 20 ferromagnetic metals in our tests, given their measured structures and orders, it had the measured easy direction for 16 and the anisotropy constant within a factor of two for 10, but another order can reverse its sign. r²SCAN has no unique form for spins that can tilt. On 60 random magnets with small cells, in the DFT code but with smearing, older PAW data and coarser k-meshes, the spin–orbit part in its multicollinear form, which we trust less, differed from the projected form's by a median of 21%, and had the other sign for 6. In the projected form, second variation came within 10% of self-consistent runs for 56 of the 58 of those that had both."}, "notes": ["The anisotropy field is 2K/M, the magnetic hardness is √(K/μ₀M²), and the bound on the energy product is for a coercivity as large as that field.", "With so heavy an element, second variation can be a third off a self-consistent result.", "The anisotropy is for 0 K, and includes the dipolar energy. We haven't tested the orbital moments against measurements.", "An element's sites are numbered as they come in the structure.", "The remaining notes are on the crystal's structure and ground state.", "r²SCAN puts the magnetic metals Cr, Fe and Co too low in energy beside many of their compounds, so one that has been made can seem unstable, most of all where that element is among its competing phases.", "r²SCAN can give a metal moments that are too large, or that the real one lacks, and can choose the wrong order."], "caution": "The crystal's structure or ground state is in some doubt; see the notes after the results.", "values": {"anisotropy_constant_MJ_per_m3": 1.44, "anisotropy_energy_meV_per_magnetic_atom": 0.55, "easy_axis": "[1 0 0.52]", "hard_axis": "[0.02 0 1]", "direction_is_clear_of_the_k_point_error": true, "anisotropy_field_T": 13, "magnetic_hardness_parameter": 4.92, "bound_on_the_energy_product_kJ_per_m3": 15, "spin_magnetisation_T": 0.27, "orbital_moments_μB": {"spins along [1 0 0.52]": {"Cr": 0.03, "Rh1": 0.038, "Rh2": 0.032, "Rh3": 0.036, "Ir": 0.118}, "spins along b": {"Cr": 0.016, "Rh1": 0.027, "Rh2": 0.042, "Rh3": 0.049, "Ir": 0.072}}}, "structure": {"cell": {"a": 11.433, "b": 3.771, "c": 6.03, "beta": 108.53}, "sites": [["Cr", "4i", 0.4431, 0, 0.6754], ["Rh", "4i", 0.1092, 0, 0.6642], ["Rh", "4i", 0.2204, 0, 0.3339], ["Rh", "4i", 0.3351, 0, 0.9995], ["Ir", "2a", 0, 0, 0]], "relaxed_in": "r²SCAN", "starting_structure": "a calculated one from the Alexandria database"}, "ground_state": {"method": "r²SCAN", "program": "dft", "energy_above_hull_meV_per_atom": 46, "magnetic_order": "ferromagnetic", "kind_of_order_is_decided_in_this_method": false}, "notes_on_the_results": {"notes": ["Spin–orbit coupling is added to the collinear state by second variation. In r²SCAN the spin moments within atomic spheres are Cr 2.66, Rh1 −0.37, Rh2 −0.40, Rh3 −0.46, Ir −0.39 μB. The magnetic atoms are taken to be those of Cr.", "The easiest direction is [1 0 0.52]. Spins along b cost 0.55 meV per magnetic atom more, and along [0.02 0 1], the hardest, 1.06. The barrier between the first two is K = 1.44 MJ/m³, to within about 0.10 from the k-points and how they are summed.", "In meV per magnetic atom, the energy along b less that along [1 0 0.52] is made of +0.65 from spin–orbit coupling in second variation with smearing, −0.08 from removing the smearing and −0.01 from the dipolar fields between the atoms (without a sample's shape). Half the change in each element's spin–orbit energy is Cr −0.08, Rh +0.51, Ir +0.25. That splits what two elements cause together equally between them, and would add up to the first part if second order were exact.", "Orbital moments are means over a site's atoms, projected on orthogonalised (Löwdin) atomic orbitals, in second variation, and positive where parallel to the atom's spin.", "The dipolar part is summed over the spin density of the run without spin–orbit coupling. It leaves out each atom's field on itself, taking an atom to be all the points that lie nearest to it.", "In its projected form, r²SCAN sees the spin density only along the direction that is being tested, so a tilt of the spins away from that direction has no exchange field.", "The finest k-mesh has 9,720 points. The directions' energies are summed on it by tetrahedra, which have no smearing but converge more slowly with the k-mesh. The density, the spin and orbital moments and the elements' shares have a Gaussian smearing of 0.1 eV. The PAW data and the cutoff, of 627 eV, are the defaults of the DFT code.", "The remaining notes are on the crystal's structure and ground state.", "The magnetic order is undecided, since the lowest states are too close to rank with confidence."]}, "run_times": {"this_property": ["r²SCAN single point (9 atoms, 360 k-points, spin-polarised): 60 s on 8 vCPUs (Intel Xeon).", "NumPy and SciPy, dipolar sum over the spin density: 4 s on 8 vCPUs (Intel Xeon).", "r²SCAN single point with force-theorem magnetic anisotropy, continued from the converged state, 2 runs (9 atoms, 360 k-points, spin-polarised): 8.3 min (2,880-point k-mesh for the non-self-consistent bands) and 17 min (9,720-point k-mesh for the non-self-consistent bands) on 8 vCPUs (Intel Xeon).", "Together these used 3.5 vCPU-hours."]}}